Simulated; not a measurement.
{"formula": "BiCu2O2(AsO4)", "space_group": "Pnma", "property": "infrared spectrum", "method": {"name": "r²SCAN, from the harmonic vibrations at Γ and the Born charges, with those charges from Berry phases, and with the electronic permittivity in HSE06", "program": "dft", "known_error": "In our tests of r²SCAN on 200 measured infrared and Raman lines of 41 crystals, half of the frequencies were within 1.6% and nine in ten within 7%, soft ones worst, but no intensity was compared with a measurement; none of those tests was on a magnet."}, "notes": ["In our tests HSE06's electronic permittivity was 5% below the measured one in MnO, and 7 to 25% below PBEsol+U's in four oxides.", "By symmetry, the optical modes are 18Ag + 12B1g + 18B2g + 12B3g, seen in Raman spectra alone; 17B1u + 11B2u + 17B3u, seen in infrared spectra alone; and 12Au, seen in neither.", "Only a few kinds of bond are examined in naming a mode's motion, so it may also stretch others.", "The magnetic order has less symmetry than the atoms, and the modes are averaged over its domains, so any splitting that it causes is left out.", "The lines are at their harmonic, transverse frequencies. Stability away from Γ wasn't calculated. Intensities are areas, averaged over directions and for a mole of the formula as it's written. A relative one has the largest as 100, and is null where symmetry forbids the line. Brackets give the direction of the field that is absorbed. Only the main shares of the kinetic energy are given.", "The values leave out spin–orbit coupling.", "The remaining notes are on the crystal's structure and ground state.", "r²SCAN binds monovalent Cu in oxides too weakly against divalent Cu and the metal, by about 0.1 eV for each Cu atom in our test against measurement. So it makes Cu₂O unstable against CuO and Cu, though the real one is stable.", "r²SCAN can choose the wrong magnetic order, or give one to a crystal that really has none."], "caution": "Some of these results are doubtful; see the notes after them.", "structure": {"cell": {"a": 12.181, "b": 5.248, "c": 7.774}, "sites": [["Bi", "4c", 0.0572, 0.25, 0.148], ["Cu", "4c", 0.1328, 0.25, 0.7252], ["Cu", "4c", 0.3034, 0.25, 0.4589], ["As", "4c", 0.3732, 0.25, 0.9828], ["O", "4c", 0.3775, 0.25, 0.7681], ["O", "4c", 0.4979, 0.25, 0.0714], ["O", "8d", 0.0894, 0.502, 0.8921], ["O", "8d", 0.2001, 0.0064, 0.5617]], "relaxed_in": "r²SCAN", "starting_structure": "a calculated one from the Materials Project"}, "values": {"infrared_active_lines": 45, "strongest_line_cm-1": 708, "its_intensity_km_per_mol": 993, "total_intensity_km_per_mol": 6215, "highest_polar_longitudinal_frequency_cm-1": 905, "lines": [{"frequency_cm-1": 43, "symmetry": "Au", "relative_intensity": null, "raman_active": false, "kinetic_energy": "Bi 89%"}, {"frequency_cm-1": 57, "symmetry": "B3u (∥ a)", "relative_intensity": 0, "raman_active": false, "kinetic_energy": "Bi 53%, O 19%, As 17%"}, {"frequency_cm-1": 59, "symmetry": "B3g", "relative_intensity": null, "raman_active": true, "kinetic_energy": "Cu 39%, As 28%, O 27%"}, {"frequency_cm-1": 61, "symmetry": "B2u (∥ b)", "relative_intensity": 18, "raman_active": false, "kinetic_energy": "Bi 48%, O 28%, As 17%"}, {"frequency_cm-1": 65, "symmetry": "B2g", "relative_intensity": null, "raman_active": true, "kinetic_energy": "Bi 58%, Cu 28%"}, {"frequency_cm-1": 79, "symmetry": "B1u (∥ c)", "relative_intensity": 2, "raman_active": false, "kinetic_energy": "Bi 59%, Cu 20%"}, {"frequency_cm-1": 79, "symmetry": "B3u (∥ a)", "relative_intensity": 3, "raman_active": false, "kinetic_energy": "Bi 36%, O 35%, As 20%"}, {"frequency_cm-1": 80, "symmetry": "Ag", "relative_intensity": null, "raman_active": true, "kinetic_energy": "Bi 69%, Cu 20%"}, {"frequency_cm-1": 84, "symmetry": "B1g", "relative_intensity": null, "raman_active": true, "kinetic_energy": "Bi 57%, As 15%"}, {"frequency_cm-1": 90, "symmetry": "Ag", "relative_intensity": null, "raman_active": true, "kinetic_energy": "Cu 40%, Bi 29%, O 17%"}, {"frequency_cm-1": 92, "symmetry": "B2g", "relative_intensity": null, "raman_active": true, "kinetic_energy": "O 31%, As 26%, Cu 23%"}, {"frequency_cm-1": 94, "symmetry": "B3g", "relative_intensity": null, "raman_active": true, "kinetic_energy": "Bi 56%, O 30%"}, {"frequency_cm-1": 97, "symmetry": "Au", "relative_intensity": null, "raman_active": false, "kinetic_energy": "O 44%, As 40%", "motion": "shifts AsO₄ groups"}, {"frequency_cm-1": 101, "symmetry": "B1u (∥ c)", "relative_intensity": 0, "raman_active": false, "kinetic_energy": "Bi 34%, Cu 30%, O 21%"}, {"frequency_cm-1": 112, "symmetry": "B3u (∥ a)", "relative_intensity": 0, "raman_active": false, "kinetic_energy": "Cu 83%"}, {"frequency_cm-1": 112, "symmetry": "Au", "relative_intensity": null, "raman_active": false, "kinetic_energy": "O 63%, Cu 35%"}, {"frequency_cm-1": 112, "symmetry": "Ag", "relative_intensity": null, "raman_active": true, "kinetic_energy": "Bi 65%, Cu 21%"}, {"frequency_cm-1": 114, "symmetry": "B2g", "relative_intensity": null, "raman_active": true, "kinetic_energy": "Bi 49%, Cu 36%"}, {"frequency_cm-1": 118, "symmetry": "B2u (∥ b)", "relative_intensity": 4, "raman_active": false, "kinetic_energy": "O 77%, Cu 16%", "motion": "turns AsO₄ groups"}, {"frequency_cm-1": 122, "symmetry": "B1g", "relative_intensity": null, "raman_active": true, "kinetic_energy": "Cu 50%, O 44%"}, {"frequency_cm-1": 123, "symmetry": "B2g", "relative_intensity": null, "raman_active": true, "kinetic_energy": "Cu 54%, Bi 40%"}, {"frequency_cm-1": 123, "symmetry": "B3g", "relative_intensity": null, "raman_active": true, "kinetic_energy": "O 58%, Bi 32%"}, {"frequency_cm-1": 129, "symmetry": "Ag", "relative_intensity": null, "raman_active": true, "kinetic_energy": "Cu 92%"}, {"frequency_cm-1": 131, "symmetry": "B1u (∥ c)", "relative_intensity": 0, "raman_active": false, "kinetic_energy": "Cu 73%, Bi 17%"}, {"frequency_cm-1": 134, "symmetry": "B1g", "relative_intensity": null, "raman_active": true, "kinetic_energy": "Bi 34%, Cu 25%, O 22%"}, {"frequency_cm-1": 141, "symmetry": "B1u (∥ c)", "relative_intensity": 0, "raman_active": false, "kinetic_energy": "Cu 40%, As 24%, O 23%"}, {"frequency_cm-1": 143, "symmetry": "B1g", "relative_intensity": null, "raman_active": true, "kinetic_energy": "O 68%, Cu 17%", "motion": "turns AsO₄ groups"}, {"frequency_cm-1": 146, "symmetry": "B3u (∥ a)", "relative_intensity": 1, "raman_active": false, "kinetic_energy": "Cu 80%"}, {"frequency_cm-1": 149, "symmetry": "Ag", "relative_intensity": null, "raman_active": true, "kinetic_energy": "Cu 35%, O 23%, Bi 22%"}, {"frequency_cm-1": 151, "symmetry": "Au", "relative_intensity": null, "raman_active": false, "kinetic_energy": "O 61%, Cu 35%"}, {"frequency_cm-1": 154, "symmetry": "B2g", "relative_intensity": null, "raman_active": true, "kinetic_energy": "Cu 68%, O 16%"}, {"frequency_cm-1": 168, "symmetry": "B1u (∥ c)", "relative_intensity": 11, "raman_active": false, "kinetic_energy": "Cu 62%"}, {"frequency_cm-1": 170, "symmetry": "B2u (∥ b)", "relative_intensity": 4, "raman_active": false, "kinetic_energy": "O 91%", "motion": "turns AsO₄ groups"}, {"frequency_cm-1": 170, "symmetry": "Ag", "relative_intensity": null, "raman_active": true, "kinetic_energy": "Cu 44%, As 33%, O 21%"}, {"frequency_cm-1": 172, "symmetry": "B2g", "relative_intensity": null, "raman_active": true, "kinetic_energy": "As 37%, O 24%, Bi 22%", "motion": "shifts AsO₄ groups"}, {"frequency_cm-1": 181, "symmetry": "B3u (∥ a)", "relative_intensity": 11, "raman_active": false, "kinetic_energy": "Bi 37%, As 32%, O 26%"}, {"frequency_cm-1": 190, "symmetry": "B1u (∥ c)", "relative_intensity": 9, "raman_active": false, "kinetic_energy": "O 61%, As 16%"}, {"frequency_cm-1": 192, "symmetry": "Au", "relative_intensity": null, "raman_active": false, "kinetic_energy": "O 78%, Cu 18%"}, {"frequency_cm-1": 193, "symmetry": "B3u (∥ a)", "relative_intensity": 0, "raman_active": false, "kinetic_energy": "O 61%, Cu 25%"}, {"frequency_cm-1": 199, "symmetry": "Ag", "relative_intensity": null, "raman_active": true, "kinetic_energy": "O 57%, As 22%, Cu 20%"}, {"frequency_cm-1": 213, "symmetry": "B3g", "relative_intensity": null, "raman_active": true, "kinetic_energy": "O 63%, Cu 31%"}, {"frequency_cm-1": 215, "symmetry": "B2g", "relative_intensity": null, "raman_active": true, "kinetic_energy": "O 60%, Cu 29%"}, {"frequency_cm-1": 219, "symmetry": "B2u (∥ b)", "relative_intensity": 0, "raman_active": false, "kinetic_energy": "Cu 53%, O 41%"}, {"frequency_cm-1": 237, "symmetry": "Ag", "relative_intensity": null, "raman_active": true, "kinetic_energy": "O 56%, As 23%, Cu 20%"}, {"frequency_cm-1": 239, "symmetry": "B2g", "relative_intensity": null, "raman_active": true, "kinetic_energy": "Cu 57%, O 20%, As 19%"}, {"frequency_cm-1": 242, "symmetry": "B3u (∥ a)", "relative_intensity": 4, "raman_active": false, "kinetic_energy": "Cu 48%, O 29%, As 21%"}, {"frequency_cm-1": 242, "symmetry": "B3g", "relative_intensity": null, "raman_active": true, "kinetic_energy": "Cu 55%, O 30%"}, {"frequency_cm-1": 243, "symmetry": "B1u (∥ c)", "relative_intensity": 0, "raman_active": false, "kinetic_energy": "O 44%, As 28%, Cu 27%"}, {"frequency_cm-1": 251, "symmetry": "B1g", "relative_intensity": null, "raman_active": true, "kinetic_energy": "O 87%", "motion": "turns AsO₄ groups"}, {"frequency_cm-1": 253, "symmetry": "B2u (∥ b)", "relative_intensity": 2, "raman_active": false, "kinetic_energy": "Cu 54%, O 41%"}, {"frequency_cm-1": 260, "symmetry": "B3g", "relative_intensity": null, "raman_active": true, "kinetic_energy": "O 64%, Cu 23%"}, {"frequency_cm-1": 260, "symmetry": "B3u (∥ a)", "relative_intensity": 0, "raman_active": false, "kinetic_energy": "Cu 68%, O 22%"}, {"frequency_cm-1": 267, "symmetry": "B2g", "relative_intensity": null, "raman_active": true, "kinetic_energy": "Cu 44%, O 39%, As 16%"}, {"frequency_cm-1": 270, "symmetry": "Au", "relative_intensity": null, "raman_active": false, "kinetic_energy": "O 72%, Cu 26%"}, {"frequency_cm-1": 285, "symmetry": "B1u (∥ c)", "relative_intensity": 0, "raman_active": false, "kinetic_energy": "Cu 73%"}, {"frequency_cm-1": 286, "symmetry": "Ag", "relative_intensity": null, "raman_active": true, "kinetic_energy": "Cu 63%, O 26%"}, {"frequency_cm-1": 293, "symmetry": "B1g", "relative_intensity": null, "raman_active": true, "kinetic_energy": "Cu 48%, O 46%"}, {"frequency_cm-1": 293, "symmetry": "B2u (∥ b)", "relative_intensity": 51, "raman_active": false, "kinetic_energy": "O 78%"}, {"frequency_cm-1": 311, "symmetry": "Au", "relative_intensity": null, "raman_active": false, "kinetic_energy": "O 78%, Cu 21%"}, {"frequency_cm-1": 328, "symmetry": "Ag", "relative_intensity": null, "raman_active": true, "kinetic_energy": "O 86%", "motion": "bends AsO₄ groups"}, {"frequency_cm-1": 334, "symmetry": "B2u (∥ b)", "relative_intensity": 15, "raman_active": false, "kinetic_energy": "O 73%, As 22%", "motion": "bends AsO₄ groups"}, {"frequency_cm-1": 335, "symmetry": "Au", "relative_intensity": null, "raman_active": false, "kinetic_energy": "O 47%, As 38%, Cu 16%", "motion": "bends AsO₄ groups"}, {"frequency_cm-1": 336, "symmetry": "B1u (∥ c)", "relative_intensity": 26, "raman_active": false, "kinetic_energy": "O 91%", "motion": "bends AsO₄ groups"}, {"frequency_cm-1": 336, "symmetry": "B2g", "relative_intensity": null, "raman_active": true, "kinetic_energy": "O 96%", "motion": "bends AsO₄ groups"}, {"frequency_cm-1": 349, "symmetry": "B3u (∥ a)", "relative_intensity": 3, "raman_active": false, "kinetic_energy": "O 87%", "motion": "bends AsO₄ groups"}, {"frequency_cm-1": 350, "symmetry": "B1g", "relative_intensity": null, "raman_active": true, "kinetic_energy": "O 93%"}, {"frequency_cm-1": 350, "symmetry": "B3g", "relative_intensity": null, "raman_active": true, "kinetic_energy": "O 90%"}, {"frequency_cm-1": 365, "symmetry": "B2u (∥ b)", "relative_intensity": 5, "raman_active": false, "kinetic_energy": "O 93%"}, {"frequency_cm-1": 369, "symmetry": "B3u (∥ a)", "relative_intensity": 2, "raman_active": false, "kinetic_energy": "O 77%, As 17%", "motion": "bends AsO₄ groups"}, {"frequency_cm-1": 371, "symmetry": "B1u (∥ c)", "relative_intensity": 29, "raman_active": false, "kinetic_energy": "O 76%, As 22%", "motion": "bends AsO₄ groups"}, {"frequency_cm-1": 376, "symmetry": "B1g", "relative_intensity": null, "raman_active": true, "kinetic_energy": "O 67%, As 20%", "motion": "bends AsO₄ groups"}, {"frequency_cm-1": 378, "symmetry": "B3g", "relative_intensity": null, "raman_active": true, "kinetic_energy": "O 86%"}, {"frequency_cm-1": 393, "symmetry": "Au", "relative_intensity": null, "raman_active": false, "kinetic_energy": "O 86%", "motion": "stretches Cu–O"}, {"frequency_cm-1": 408, "symmetry": "B2g", "relative_intensity": null, "raman_active": true, "kinetic_energy": "O 82%"}, {"frequency_cm-1": 411, "symmetry": "Au", "relative_intensity": null, "raman_active": false, "kinetic_energy": "O 97%", "motion": "stretches Cu–O"}, {"frequency_cm-1": 412, "symmetry": "Ag", "relative_intensity": null, "raman_active": true, "kinetic_energy": "O 86%"}, {"frequency_cm-1": 412, "symmetry": "B3g", "relative_intensity": null, "raman_active": true, "kinetic_energy": "O 95%", "motion": "bends AsO₄ groups"}, {"frequency_cm-1": 413, "symmetry": "B1g", "relative_intensity": null, "raman_active": true, "kinetic_energy": "O 93%", "motion": "stretches Cu–O"}, {"frequency_cm-1": 419, "symmetry": "Ag", "relative_intensity": null, "raman_active": true, "kinetic_energy": "O 79%, As 20%", "motion": "bends AsO₄ groups"}, {"frequency_cm-1": 428, "symmetry": "B3u (∥ a)", "relative_intensity": 63, "raman_active": false, "kinetic_energy": "O 76%, Cu 18%", "motion": "stretches Cu–O"}, {"frequency_cm-1": 432, "symmetry": "B2g", "relative_intensity": null, "raman_active": true, "kinetic_energy": "O 78%"}, {"frequency_cm-1": 451, "symmetry": "B1u (∥ c)", "relative_intensity": 27, "raman_active": false, "kinetic_energy": "O 84%"}, {"frequency_cm-1": 455, "symmetry": "B2u (∥ b)", "relative_intensity": 6, "raman_active": false, "kinetic_energy": "O 92%", "motion": "stretches Cu–O"}, {"frequency_cm-1": 460, "symmetry": "B1g", "relative_intensity": null, "raman_active": true, "kinetic_energy": "O 96%"}, {"frequency_cm-1": 468, "symmetry": "B3g", "relative_intensity": null, "raman_active": true, "kinetic_energy": "O 79%, Cu 19%", "motion": "stretches Cu–O"}, {"frequency_cm-1": 481, "symmetry": "B2u (∥ b)", "relative_intensity": 34, "raman_active": false, "kinetic_energy": "O 80%, Cu 18%", "motion": "stretches Cu–O"}, {"frequency_cm-1": 487, "symmetry": "B3g", "relative_intensity": null, "raman_active": true, "kinetic_energy": "O 92%", "motion": "stretches Cu–O"}, {"frequency_cm-1": 494, "symmetry": "B1g", "relative_intensity": null, "raman_active": true, "kinetic_energy": "O 85%", "motion": "stretches Cu–O"}, {"frequency_cm-1": 495, "symmetry": "B1u (∥ c)", "relative_intensity": 22, "raman_active": false, "kinetic_energy": "O 83%", "motion": "stretches Cu–O"}, {"frequency_cm-1": 498, "symmetry": "Au", "relative_intensity": null, "raman_active": false, "kinetic_energy": "O 84%, Cu 16%", "motion": "stretches Cu–O"}, {"frequency_cm-1": 506, "symmetry": "B3u (∥ a)", "relative_intensity": 11, "raman_active": false, "kinetic_energy": "O 89%"}, {"frequency_cm-1": 508, "symmetry": "Ag", "relative_intensity": null, "raman_active": true, "kinetic_energy": "O 88%", "motion": "bends AsO₄ groups"}, {"frequency_cm-1": 517, "symmetry": "Ag", "relative_intensity": null, "raman_active": true, "kinetic_energy": "O 88%", "motion": "stretches Cu–O"}, {"frequency_cm-1": 520, "symmetry": "B2g", "relative_intensity": null, "raman_active": true, "kinetic_energy": "O 89%", "motion": "stretches Cu–O"}, {"frequency_cm-1": 529, "symmetry": "B3u (∥ a)", "relative_intensity": 7, "raman_active": false, "kinetic_energy": "O 89%", "motion": "bends AsO₄ groups"}, {"frequency_cm-1": 532, "symmetry": "B2g", "relative_intensity": null, "raman_active": true, "kinetic_energy": "O 87%", "motion": "bends AsO₄ groups"}, {"frequency_cm-1": 533, "symmetry": "B1u (∥ c)", "relative_intensity": 0, "raman_active": false, "kinetic_energy": "O 92%", "motion": "stretches Cu–O"}, {"frequency_cm-1": 606, "symmetry": "Ag", "relative_intensity": null, "raman_active": true, "kinetic_energy": "O 96%", "motion": "stretches Cu–O"}, {"frequency_cm-1": 611, "symmetry": "B2g", "relative_intensity": null, "raman_active": true, "kinetic_energy": "O 95%", "motion": "stretches Cu–O"}, {"frequency_cm-1": 615, "symmetry": "B1u (∥ c)", "relative_intensity": 2, "raman_active": false, "kinetic_energy": "O 96%", "motion": "stretches Cu–O"}, {"frequency_cm-1": 617, "symmetry": "B3u (∥ a)", "relative_intensity": 0, "raman_active": false, "kinetic_energy": "O 95%", "motion": "stretches Cu–O"}, {"frequency_cm-1": 707, "symmetry": "Au", "relative_intensity": null, "raman_active": false, "kinetic_energy": "O 85%", "motion": "stretches As–O antisymmetrically"}, {"frequency_cm-1": 707, "symmetry": "B1g", "relative_intensity": null, "raman_active": true, "kinetic_energy": "O 85%", "motion": "stretches As–O antisymmetrically"}, {"frequency_cm-1": 708, "symmetry": "B2u (∥ b)", "relative_intensity": 100, "raman_active": false, "kinetic_energy": "O 85%", "motion": "stretches As–O antisymmetrically"}, {"frequency_cm-1": 708, "symmetry": "B3g", "relative_intensity": null, "raman_active": true, "kinetic_energy": "O 85%", "motion": "stretches As–O antisymmetrically"}, {"frequency_cm-1": 791, "symmetry": "B3u (∥ a)", "relative_intensity": 34, "raman_active": false, "kinetic_energy": "O 92%", "motion": "stretches As–O"}, {"frequency_cm-1": 794, "symmetry": "B1u (∥ c)", "relative_intensity": 14, "raman_active": false, "kinetic_energy": "O 90%", "motion": "stretches As–O"}, {"frequency_cm-1": 795, "symmetry": "Ag", "relative_intensity": null, "raman_active": true, "kinetic_energy": "O 87%", "motion": "stretches As–O"}, {"frequency_cm-1": 807, "symmetry": "B2g", "relative_intensity": null, "raman_active": true, "kinetic_energy": "O 94%", "motion": "stretches As–O"}, {"frequency_cm-1": 830, "symmetry": "B1u (∥ c)", "relative_intensity": 34, "raman_active": false, "kinetic_energy": "O 87%", "motion": "stretches As–O"}, {"frequency_cm-1": 831, "symmetry": "Ag", "relative_intensity": null, "raman_active": true, "kinetic_energy": "O 91%", "motion": "stretches As–O"}, {"frequency_cm-1": 837, "symmetry": "B3u (∥ a)", "relative_intensity": 17, "raman_active": false, "kinetic_energy": "O 87%", "motion": "stretches As–O"}, {"frequency_cm-1": 841, "symmetry": "Ag", "relative_intensity": null, "raman_active": true, "kinetic_energy": "O 81%, As 19%", "motion": "stretches As–O antisymmetrically"}, {"frequency_cm-1": 842, "symmetry": "B2g", "relative_intensity": null, "raman_active": true, "kinetic_energy": "O 79%, As 21%", "motion": "stretches As–O antisymmetrically"}, {"frequency_cm-1": 845, "symmetry": "B2g", "relative_intensity": null, "raman_active": true, "kinetic_energy": "O 87%", "motion": "stretches As–O"}, {"frequency_cm-1": 859, "symmetry": "B3u (∥ a)", "relative_intensity": 14, "raman_active": false, "kinetic_energy": "O 82%, As 18%", "motion": "stretches As–O antisymmetrically"}, {"frequency_cm-1": 871, "symmetry": "B1u (∥ c)", "relative_intensity": 34, "raman_active": false, "kinetic_energy": "O 83%, As 16%", "motion": "stretches As–O antisymmetrically"}]}, "ground_state": {"method": "r²SCAN", "program": "dft", "energy_above_hull_meV_per_atom": 18, "magnetic_order": "antiferromagnetic"}, "notes_on_the_results": {"notes": ["The Born charges, as means over directions and each element's atoms, are 4.37 for Bi, 1.87 for Cu, 3.99 for As and −2.02 for O. A line's dipole needn't follow from the mean Born charges, since their principal values run from 1.03 to 2.51 for Cu and from −3.22 to −1.19 for O.", "The polar mode at 61 cm⁻¹ is so soft that it would need more k-points than we allow.", "The remaining notes are on the crystal's structure and ground state.", "In its magnetic order, a distortion shifts atoms by up to 0.02 Å, which is averaged out in the structure that is given.", "Without a U, the gap in r²SCAN of a compound with moments on an open d shell can be several times too narrow."]}, "run_times": {"this_property": ["r²SCAN finite-difference Γ-point phonons with their ground state (80 atoms, 24 k-points, spin-polarised): 3.2 h on 16 vCPUs (AMD EPYC).", "r²SCAN single point with Berry-phase polarisation, 61 runs (80 atoms, 48 k-points, spin-polarised): 1.9 to 7.3 min each on 16 vCPUs, summing to 4.6 h.", "HSE06 single point (80 atoms, 12 k-points, spin-polarised): 7.4 min on 16 vCPUs (AMD EPYC).", "HSE06 DFPT permittivity and Born charges with their ground state (80 atoms, 12 k-points, further k-points of its own for the field's response, spin-polarised): 57 min on 32 vCPUs (AMD EPYC).", "Together these used 158 vCPU-hours."]}}